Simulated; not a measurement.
{"material": "AlN with Zn on 8.33% of the cation sites and V on 4.17% of the cation sites, stress-free", "series": ["AlN with 4 X on cation sites and 2 V on cation sites, in a cell of 48 formula units, stress-free: the element X changes", "AlN with 4 Zn on cation sites and 2 X on cation sites, in a cell of 48 formula units, stress-free: the element X changes", "AlN with 2n Zn on cation sites and n V on cation sites, in a cell of 48 formula units, stress-free: the number n changes"], "method": "Plane-wave PAW DFT in our DFT code, with static nuclei, in a neutral periodic cell of 48 formula units, Al42Zn4V2N48. Structures were searched with the learned potential PET-MAD, which also proposed the steps, and relaxed on r²SCAN+rVV10's forces at the k-point (¼, ¼, ¼). Values in r²SCAN, PBEsol and LDA are each relaxed again in that functional, on its own lattice, and HSE06's are single points on the r²SCAN+rVV10 structures. Energies, gaps and charges are taken on four k-points that include Γ, after a search for lower electronic states, which also tries spin in the main method, and in the others if the gap is narrow. A gap is between the last filled and the first empty level there, a defect's included. The smooth cutoff is centred at 570 eV, or 510 eV in HSE06. The cell's size and c/a are free, and it keeps its hexagonal or cubic shape. The cations are in one fixed quasi-random arrangement. Coordinations are Hoppe's effective ones, with their weighted bond lengths. The layered structure is the wurtzite's own cell, relaxed with each column's mean buckling held at zero, so it needn't be a minimum. Rock salt and zinc blende have a quasi-random arrangement of their own. Two cells' levels are lined up by the mean electrostatic potential at their N atoms. There is no vibrational, surface or interface energy.", "known_errors": ["The checks against measurements give mean differences, for r²SCAN+rVV10 unless another method is named. Our marks were set beforehand. A value's is in brackets, and changes between compositions or stresses have to be within 50% of their size, with 80% going the right way.", "The lattice constant a, against AlScN and GaScN films: 0.8% off on 13 values (mark 1%); the changes are 31% off; 9 of 9 go the right way. This met our marks.", "The ratio c/a, against AlScN, AlBN, GaScN and ZnMgO films: 0.9% off on 20 values (mark 1.5%); the changes are 33% off; 12 of 12 go the right way. This met our marks.", "The HSE06 gap, against AlScN, AlBN, AlYN and ZnMgO films: 12% off on 13 values (mark 10%); the changes are 39% off; 7 of 8 go the right way. This missed our marks.", "The dopant's share past which rock salt is lower than wurtzite, against where it first appears in films: 33% off on 4 values (mark 25%). This missed our marks. It's 49% against 35 to 40% in AlScN, 37% against 58% in ZnMgO, and 19% against 30% in AlCrN.", "Other dopants weren't checked, nor the effects of vacancies or strain.", "VASP's r²SCAN+rVV10 differs by 1% on 7 energies (of 339 meV per formula unit on average).", "In undoped crystals, on 33 energies (of 350 meV per formula unit on average), the differences from the RPA are 3% for r²SCAN+rVV10, 5% for r²SCAN, 9% for PBEsol, 6% for LDA and 4% for HSE06.", "A doped cell's stress-free phases are searched twice, the second time harder. So a lower form may remain.", "Another quasi-random arrangement of the dopants changed 36 energies between phases by 5% on average, and 27 meV per formula unit at most."], "energy_over_the_wurtzite_phase_meV_per_formula_unit": {"layered hexagonal (held flat)": {"r²SCAN+rVV10": 212.7, "r²SCAN": 223.0, "PBEsol": 180.6, "LDA": 177.7, "HSE06": 214.1, "methods_agree_on_the_sign": "yes"}, "rock salt": {"r²SCAN+rVV10": 347.7, "r²SCAN": 390.5, "PBEsol": 259.8, "LDA": 247.0, "HSE06": 350.8, "methods_agree_on_the_sign": "yes"}, "zinc blende": {"r²SCAN+rVV10": 80.5, "r²SCAN": 80.9, "PBEsol": 73.7, "LDA": 74.9, "HSE06": 85.8, "methods_agree_on_the_sign": "yes"}}, "lowest_of_these": {"r²SCAN+rVV10": "wurtzite", "r²SCAN": "wurtzite", "PBEsol": "wurtzite", "LDA": "wurtzite", "HSE06": "wurtzite"}, "changes": {"from": "AlN, stress-free", "the layered hexagonal (held flat) phase's energy over the wurtzite phase's, in meV per formula unit": {"r²SCAN+rVV10": -4.7, "r²SCAN": -4.4, "PBEsol": -4.1, "LDA": -3.5, "HSE06": -1.8, "methods_agree_on_the_sign": "too close to tell"}, "the rock salt phase's energy over the wurtzite phase's, in meV per formula unit": {"r²SCAN+rVV10": 46.8, "r²SCAN": 48.3, "PBEsol": 51.1, "LDA": 53.0, "HSE06": 60.4, "methods_agree_on_the_sign": "yes"}, "the zinc blende phase's energy over the wurtzite phase's, in meV per formula unit": {"r²SCAN+rVV10": 32.6, "r²SCAN": 32.6, "PBEsol": 29.2, "LDA": 29.8, "HSE06": 33.5, "methods_agree_on_the_sign": "yes"}, "the wurtzite phase's gap, in eV": {"r²SCAN+rVV10": -3.16, "r²SCAN": -3.17, "PBEsol": -2.61, "LDA": -2.94, "HSE06": -2.88, "methods_agree_on_the_sign": "yes"}, "the wurtzite phase's last filled and first empty levels, in eV": {"HSE06": [0.56, -2.32]}}, "phases": {"wurtzite": {"search": "PET-MAD relaxed 51 starts, of which 51 kept this phase, and r²SCAN+rVV10 refined 2.", "r²SCAN+rVV10": {"a_A": 3.119, "c_A": 4.998, "c_over_a": 1.603, "mean_u": 0.3815, "least_and_most_buckling_of_a_column_A": [0.5, 0.64], "volume_per_cation_site_A3": 21.05, "by_element": {"Al": {"coordination": 4.0, "bond_A": 1.888, "bader_charge_e": 2.5}, "Zn": {"coordination": 3.9, "bond_A": 2.014, "bader_charge_e": 1.1}, "V": {"coordination": 3.9, "bond_A": 1.817, "bader_charge_e": 2.0}, "N": {"coordination": 3.9, "bond_A": 1.891, "bader_charge_e": -2.36}}}, "r²SCAN": {"a_A": 3.123, "c_A": 5.005}, "PBEsol": {"a_A": 3.127, "c_A": 5.006}, "LDA": {"a_A": 3.101, "c_A": 4.966}, "gap_eV": {"r²SCAN+rVV10": 1.73, "r²SCAN": 1.73, "PBEsol": 1.5, "LDA": 1.48, "HSE06": 2.75}}, "layered hexagonal (held flat)": {"r²SCAN+rVV10": {"a_A": 3.299, "c_A": 4.19, "c_over_a": 1.27, "mean_u": 0.5, "least_and_most_buckling_of_a_column_A": [0.0, 0.0], "volume_per_cation_site_A3": 19.74, "by_element": {"Al": {"coordination": 4.6, "bond_A": 1.942, "bader_charge_e": 2.53}, "Zn": {"coordination": 4.7, "bond_A": 2.066, "bader_charge_e": 1.17}, "V": {"coordination": 4.1, "bond_A": 1.869, "bader_charge_e": 2.02}, "N": {"coordination": 4.5, "bond_A": 1.946, "bader_charge_e": -2.39}}}, "r²SCAN": {"a_A": 3.302, "c_A": 4.199}, "PBEsol": {"a_A": 3.308, "c_A": 4.198}, "LDA": {"a_A": 3.283, "c_A": 4.156}, "gap_eV": {"r²SCAN+rVV10": 0.61, "r²SCAN": 0.62, "PBEsol": 0.45, "LDA": 0.42, "HSE06": 1.5}, "last_filled_and_first_empty_levels'_shifts_from_the_wurtzite_phase_eV": {"HSE06": [0.86, -0.38]}}, "rock salt": {"search": "PET-MAD relaxed 51 starts, of which 51 kept this phase, and r²SCAN+rVV10 refined 2.", "r²SCAN+rVV10": {"a_A": 4.067, "volume_per_cation_site_A3": 16.82, "by_element": {"Al": {"coordination": 5.9, "bond_A": 2.022, "bader_charge_e": 2.54}, "V": {"coordination": 5.4, "bond_A": 1.963, "bader_charge_e": 2.06}, "Zn": {"coordination": 5.9, "bond_A": 2.12, "bader_charge_e": 1.22}, "N": {"coordination": 5.8, "bond_A": 2.026, "bader_charge_e": -2.41}}}, "r²SCAN": {"a_A": 4.072}, "PBEsol": {"a_A": 4.076}, "LDA": {"a_A": 4.041}, "gap_eV": {"r²SCAN+rVV10": 0.41, "r²SCAN": 0.44, "PBEsol": 0.28, "LDA": 0.21, "HSE06": 1.29}, "last_filled_and_first_empty_levels'_shifts_from_the_wurtzite_phase_eV": {"HSE06": [0.79, -0.67]}}, "zinc blende": {"search": "PET-MAD relaxed 51 starts, of which 51 kept this phase, and r²SCAN+rVV10 refined 2.", "r²SCAN+rVV10": {"a_A": 4.388, "volume_per_cation_site_A3": 21.13, "by_element": {"Al": {"coordination": 3.9, "bond_A": 1.887, "bader_charge_e": 2.49}, "V": {"coordination": 4.0, "bond_A": 1.819, "bader_charge_e": 2.0}, "Zn": {"coordination": 3.9, "bond_A": 2.015, "bader_charge_e": 1.07}, "N": {"coordination": 3.9, "bond_A": 1.891, "bader_charge_e": -2.35}}}, "r²SCAN": {"a_A": 4.394}, "PBEsol": {"a_A": 4.397}, "LDA": {"a_A": 4.362}, "gap_eV": {"r²SCAN+rVV10": 0.46, "r²SCAN": 0.46, "PBEsol": 0.34, "LDA": 0.29, "HSE06": 1.47}, "last_filled_and_first_empty_levels'_shifts_from_the_wurtzite_phase_eV": {"HSE06": [0.97, -0.31]}}}, "r²SCAN+rVV10_structure_of_the_wurtzite_phase": {"cell_A": [[9.357, 0.0, 0.0], [0.0, 10.804, 0.0], [0.0, 0.0, 9.996]], "fractional_positions": {"Al": "0.9994 0.0016 0.0006; 0.1663 0.2492 0.0002; 0.9994 0.1666 0.2502; 0.1643 0.4154 0.2514; 0.0006 0.0004 0.4995; 0.1670 0.2503 0.4982; 0.0004 0.1670 0.7492; 0.1618 0.4142 0.7522; 0.9999 0.4993 0.0002; 0.1618 0.7527 0.0008; 0.0046 0.6633 0.2515; 0.1668 0.9176 0.2519; 0.9993 0.4977 0.5016; 0.1660 0.7513 0.4951; 0.9967 0.6639 0.7500; 0.1666 0.9212 0.7526; 0.3329 0.0013 0.9988; 0.5005 0.2498 0.0010; 0.3327 0.1676 0.2506; 0.4963 0.4137 0.2518; 0.4997 0.2487 0.4989; 0.3341 0.1668 0.7503; 0.3326 0.4955 0.0024; 0.5031 0.7519 0.9966; 0.3290 0.6644 0.2521; 0.5002 0.9216 0.2531; 0.4960 0.7532 0.4954; 0.4993 0.9214 0.7516; 0.6671 0.0016 0.0002; 0.8327 0.2491 0.9994; 0.6675 0.1669 0.2508; 0.6671 0.0004 0.5004; 0.8334 0.2490 0.5005; 0.6653 0.1664 0.7490; 0.8329 0.4158 0.7473; 0.6673 0.5001 0.9950; 0.8337 0.7511 0.9957; 0.8329 0.9219 0.2522; 0.6682 0.4936 0.5020; 0.8376 0.7526 0.4990; 0.6705 0.6655 0.7493; 0.8339 0.9182 0.7500", "Zn": "0.3323 0.0021 0.5018; 0.5063 0.4130 0.7531; 0.3337 0.4978 0.4935; 0.8420 0.4121 0.2552", "V": "0.3320 0.6680 0.7492; 0.6664 0.6671 0.2483", "N": "0.9999 0.9984 0.1898; 0.1655 0.2494 0.1888; 0.9992 0.1653 0.4409; 0.1561 0.4132 0.4384; 0.0000 0.9994 0.6910; 0.1671 0.2508 0.6907; 0.0004 0.1664 0.9390; 0.1664 0.4163 0.9404; 0.0093 0.5056 0.1851; 0.1672 0.7506 0.1886; 0.9992 0.6654 0.4414; 0.1557 0.9121 0.4380; 0.0010 0.5003 0.6929; 0.1678 0.7489 0.6932; 0.9989 0.6677 0.9392; 0.1648 0.9165 0.9422; 0.3336 0.9991 0.1896; 0.5013 0.2491 0.1903; 0.3326 0.1765 0.4356; 0.5108 0.4127 0.4370; 0.3325 0.9990 0.7050; 0.4993 0.2412 0.6868; 0.3334 0.1679 0.9421; 0.5005 0.4177 0.9548; 0.3325 0.5005 0.1919; 0.5024 0.7481 0.1898; 0.3328 0.6768 0.4373; 0.5114 0.9126 0.4379; 0.3229 0.5152 0.7046; 0.4988 0.7480 0.6906; 0.3327 0.6676 0.9369; 0.5011 0.9158 0.9422; 0.6663 0.9989 0.1894; 0.8327 0.2404 0.1858; 0.6683 0.1647 0.4404; 0.8340 0.4156 0.4533; 0.6674 0.9978 0.6915; 0.8332 0.2484 0.6921; 0.6658 0.1661 0.9391; 0.8329 0.4171 0.9400; 0.6585 0.5143 0.1899; 0.8302 0.7482 0.1914; 0.6671 0.6656 0.4320; 0.8334 0.9165 0.4406; 0.6755 0.5069 0.6879; 0.8338 0.7516 0.6890; 0.6672 0.6682 0.9394; 0.8333 0.9165 0.9411"}}, "run_times": ["one phase's search with PET-MAD, and its r²SCAN+rVV10 relaxations in our DFT code, 6 runs (96 atoms): 84 to 213 s each on 8 vCPUs (AMD EPYC, Intel Xeon).", "one route's r²SCAN+rVV10 relaxations and elastic bands in our DFT code, with starts and steps from PET-MAD (96 atoms): 507 s on 8 vCPUs (AMD EPYC).", "r²SCAN+rVV10 single points in our DFT code, with a search for lower electronic states and Bader charges (96 atoms): 864 s on 8 vCPUs (Intel Xeon).", "the phases, bands and saddle relaxed again in r²SCAN, in our DFT code, with steps from PET-MAD (96 atoms): 1,159 s on 8 vCPUs (Intel Xeon).", "r²SCAN single points in our DFT code, with a search for lower electronic states (96 atoms): 1,025 s on 8 vCPUs (Intel Xeon).", "the phases, bands and saddle relaxed again in PBEsol, in our DFT code, with steps from PET-MAD (96 atoms): 436 s on 8 vCPUs (Intel Xeon).", "PBEsol single points in our DFT code, with a search for lower electronic states (96 atoms): 220 s on 8 vCPUs (AMD EPYC).", "the phases, bands and saddle relaxed again in LDA, in our DFT code, with steps from PET-MAD (96 atoms): 393 s on 8 vCPUs (Intel Xeon).", "LDA single points in our DFT code, with a search for lower electronic states (96 atoms): 275 s on 8 vCPUs (AMD EPYC).", "HSE06 single points in our DFT code, with a search for lower electronic states (96 atoms): 93 s on one H100."]}